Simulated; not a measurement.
{"formula": "Ta2NiS5", "space_group": "Cmcm", "property": "relaxed structure and ground state", "method": {"name": "BLYP", "program": "dft", "in_general": "The crystal is relaxed with density functional theory in a plane-wave PAW code, using BLYP, a GGA functional, with spin. DFT starts from a learned potential's guess (PET-MAD or PET-OMat) where that lies near the starting structure, and from the starting structure too where the guess goes far. A few collinear magnetic orders are tried wherever a moment survives, and the relaxation keeps the starting symmetry unless such an order lowers it. All this is at 0 K, for perfectly ordered crystals, without zero-point energy, spin–orbit coupling, a Hubbard U or long-range dispersion forces."}, "caution": "Some of these results are doubtful; see the notes after them.", "structure": {"cell": {"a": 3.518, "b": 24.753, "c": 15.544}, "sites": [["Ni", "4c", 0, 0.2224, 0.25], ["Ta", "8f", 0, 0.265, 0.6097], ["S", "4c", 0, 0.7822, 0.25], ["S", "8f", 0, 0.167, 0.1343], ["S", "8f", 0, 0.2987, 0.0504]], "relaxed_in": "BLYP", "starting_structure": "a calculated one from the Materials Project", "before_relaxation": {"space_group": "Cmcm", "cell": {"a": 3.43, "b": 12.67, "c": 15.162}, "sites": [["Ni", "4c", 0, 0.1992, 0.25], ["Ta", "8f", 0, 0.2782, 0.609], ["S", "4c", 0, 0.8138, 0.25], ["S", "8f", 0, 0.0904, 0.1361], ["S", "8f", 0, 0.3467, 0.0501]]}}, "values": {"volume_Å3_per_atom": 42.3, "density_g_per_cm3": 2.85, "formation_energy_eV_per_atom": -0.97, "band_gap_eV": 0.09, "least_direct_gap_eV": 0.09, "magnetic_order": "none"}, "notes_on_the_results": {"notes": ["Relaxed Ta₂NiS₅: space group Cmcm, 16 atoms in the primitive cell, 42.30 Å³ per atom, 2.85 g/cm³", "Neighbours: Ni has 4 S (2 at 2.26 and 2 at 2.30 Å) and 4 Ta at 2.82 Å [NiS₄ tetrahedron, angles 100 to 113°]. Ta has 6 S at 2.46 to 2.62 Å and 2 Ni at 2.82 Å [TaS₆ octahedron, angles 82 to 101°]. S1 has 2 Ni at 2.30 Å and 2 Ta at 2.47 Å. S2 has 1 Ni at 2.26 Å and 2 Ta at 2.46 Å. S3 has 3 Ta (2 at 2.54 and 1 at 2.62 Å). The shortest Ni–Ni distance is 3.52 Å and Ta–Ta 3.52 Å.", "The strongest bonds, judged by their lengths, form layers.", "DFT ends in this structure from a learned potential's guess, which lay near the starting structure.", "Formation energy: −0.970 eV per atom, from ferromagnetic fcc Ni (space group Fm-3m), bcc Ta (space group Im-3m) and orthorhombic S₈ (space group Fddd).", "Magnetism: no moments. No lower state came from starting with parallel or opposed spins.", "Band gap (BLYP): 0.09 eV, direct, at Γ."], "on_the_method": {"caveats": ["Its layers, chains or molecules are all but unbound in this functional, so its volume probably depends on where the relaxation stopped."]}}, "run_times": {"this_calculation": ["BLYP single point, 3 runs (16 atoms): from 10 s (80 k-points, cell with vacuum, light settings) to 12 s (40 k-points, spin-polarised) on 4 vCPUs (AMD EPYC), summing to 33 s.", "BLYP single point, 5 runs (spin-polarised, light settings): from 10 s (16 atoms, 80 k-points, cell with vacuum) to 52 s (32 atoms, 40 k-points) on 16 vCPUs, summing to 1.8 min.", "BLYP relaxation, 3 runs (16 atoms): from 18 s (180 k-points, cell with vacuum, 2 steps) to 2.7 min (225 k-points, 28 steps) on 16 vCPUs, summing to 3.8 min.", "BLYP single point with band energies, 2 runs (16 atoms, 135 k-points, cell with vacuum): 8 s (bands at 12 k-points) and 24 s (bands at 124 k-points) on 16 vCPUs (AMD EPYC).", "Together these used 1.7 vCPU-hours."]}}